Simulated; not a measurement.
{"formula": "CsBa2Ta3O10", "space_group": "P4/mmm", "property": "point defect", "of": {"defect": "W on Ta's site", "site": ["Ta", "2h", 0.5, 0.5, 0.2109]}, "method": {"name": "r²SCAN supercell at one k-point, searched from several starting structures in PBEsol, relaxed in VASP, given its energies by single points in our DFT code, corrected for its size, and set against HSE06's band edges", "program": "VASP 6.6.1 for the supercells' structures, with our DFT code for their energies, our DFT code for the band edges and the permittivity, and pydefect 0.10.1 for the correction", "known_error": "Twenty donors' levels were 0.15 eV from measured ones on average, but the seven deeper than 0.1 eV were 0.4 off and the worst 1.4; formation energies were 0.5 eV off for Schottky and Frenkel pairs, nearly all in halides, and a like calculation of neutral oxygen vacancies was 0.8 eV off. All those tests but the oxygen vacancies' had VASP's energies for the supercells, and not our DFT code's. The cells weren't relaxed again in our DFT code, which would usually change the energies only slightly. A capture's relaxation and emission peak are more sensitive to that."}, "notes": ["Charges from +1 to −1 were calculated, in a supercell of 128 atoms whose images lie 11.2 Å apart. There, at one mean-value k-point, away from Γ, VASP relaxed eleven defect structures with PBEsol, and then, with r²SCAN, the best at each charge that the defect held. A relaxation stops, often at its first step in the second functional, once it is predicted to gain under 4 meV more in the first or 8 meV in the second, and that gain is counted. One that runs out of steps may have up to 50 meV left. The size correction (after Kumagai and Oba) uses a static permittivity of 15 to 35 by axis. Of two sites it is on the one that is lowest at a charge of +1, by 0.27 eV in PBEsol. Its other charges were started only there, and on another site its levels may differ.", "Only the nearest neighbours are listed, so longer bonds may be left out. In such a compound of Ta, HSE06's gap may be too wide as well as too narrow, and the levels' depths err with it. The edges' error also passes into the formation energies of charged states, and of those with a shallow or localised carrier.", "Spin–orbit coupling is left out, though it is strong in the 5d shell of W, so any level or spin that involves that shell is less sure.", "The remaining notes are on the crystal's structure and ground state.", "The gap in r²SCAN is typically 20 to 30% too narrow, by our tests."], "caution": "Some of these results are doubtful; see the notes after them.", "values": {"host_band_gap_eV": 3.38, "stable_charges": [1, 0], "further_charges_may_be_stable": true, "transition_levels": [{"charges": "+1/0", "above_valence_band_eV": 3.01, "below_conduction_band_eV": 0.37, "kind": "electron localised at the defect"}], "formation_energy_with_fermi_level_at_valence_band_top_eV": {"+1": -2.75, "0": 0.26}, "formation_energy_with_fermi_level_in_mid_gap_eV": -1.06, "growth_for_these_energies": {"favours_the_defect": "most", "chemical_potentials_from_elements_at_0_K_eV": {"W": 0.0, "Ta": -2.52}, "in_equilibrium_with": ["elemental W", "solid Ba₅Ta₄O₁₅ from the Materials Project", "solid BaTa₂O₆ (structure by analogy)", "solid Cs₂WO₄ from the Materials Project"]}, "unpaired_electrons": {"+1": 0, "0": 1}, "capture_of_a_carrier": {"charge_before": 0, "captures": "hole", "zero_phonon_line_eV": 3.01, "relaxation_energy_eV": 0.98, "mean_phonon_energy_meV": 83, "huang_rhys_factor": 11.8, "classical_barrier_to_nonradiative_capture_eV": 1.06, "emission_peak_if_radiative_eV": 2.03, "emission_width_at_300_K_eV": 0.7}}, "structure": {"cell": {"a": 3.963, "c": 15.901}, "sites": [["Cs", "1a", 0, 0, 0], ["Ba", "2g", 0, 0, 0.3566], ["Ta", "1d", 0.5, 0.5, 0.5], ["Ta", "2h", 0.5, 0.5, 0.2109], ["O", "2e", 0, 0.5, 0.5], ["O", "2h", 0.5, 0.5, 0.1001], ["O", "2h", 0.5, 0.5, 0.376], ["O", "4i", 0, 0.5, 0.2357]], "relaxed_in": "r²SCAN", "starting_structure": "a calculated one, made by putting other elements into a structure from the Materials Project or the Crystallography Open Database and relaxing it with the learned potential PET-OMat"}, "ground_state": {"method": "r²SCAN", "program": "our DFT code", "energy_above_hull_meV_per_atom": 0, "magnetic_order": "none"}, "notes_on_the_results": {"notes": ["Aligned by the mean electrostatic potential, HSE06's valence-band top lies 0.73 eV below r²SCAN's, and its conduction-band bottom 0.22 eV above r²SCAN's, whose gap is 2.43 eV with the supercell's settings. These values leave out spin–orbit coupling, which hardly changes the ground state's gap. Unless it is said below, a deep level stays put while those edges move, so its depth changes by that edge's shift.", "The formation energies and levels are from single points in our DFT code with r²SCAN, at the same k-point, on the structures that VASP relaxed: the perfect cell's and the defect's at a charge of +1, and also as the trapped electron distorts it. The elements' energies are our DFT code's too, as the chemical potentials are. The structures, the spins, the orbitals that decide which states count and the relaxation that follows a capture are VASP's. So are r²SCAN's own gap and band edges above, and the energy by which the perfect crystal traps a carrier, which therefore compares only roughly with the energies here.", "At the level (+1/0) the electron is localised on a single W (one with 6 O neighbours). Its energy is taken from the orbital that it fills, in the distorted cell with that orbital empty, since r²SCAN would spread it out, and moves with the conduction-band bottom from r²SCAN to HSE06. It isn't known whether the defect can turn negative, since no starting structure put a second electron into the first one's distortion.", "At a charge of +1, it has 5 O at 1.72 to 1.95 Å, where Ta had 5 O at 1.76 to 2.02 Å. At a charge of 0 the defect has the localised electron. 67% of its orbital is on one W. The W's 6 bonds to O, of 1.72 to 2.47 Å, lengthen by between 0.00 and 0.07 Å.", "At a charge of 0 the defect can capture a hole from the valence-band top, which frees 3.01 eV. The atoms then move, by 2.1 amu^½ Å in mass-weighted distance, and give 0.98 eV to phonons, so the emission peaks at 2.03 eV. Of that relaxation, 0.33 eV is the correction for the cell's size, mostly for the ions' polarisation beyond it. The motion and its forces are only those within the cell. By the forces that set off that motion, the phonons' mean energy is 83 meV, and so the Huang–Rhys factor is 12. That makes the band 0.67 eV wide at half its height in the cold, and 0.70 eV at 300 K. The two states' parabolas cross 1.1 eV up, which is the classical barrier to capture without light. Any error in HSE06's gap passes into these energies. Stiff modes rule the phonons' mean energy, so the Huang–Rhys factor is a lower bound. This isn't the light of a transition within W's own d or f shells, which wasn't calculated. The hole is taken from its band's edge, though by this method it first traps itself in this crystal, by 0.51 eV, which would lower the zero-phonon line by as much. In our tests in GaN, this method's emission peaks were 0.15 to 0.9 eV too low.", "Where W has a partly filled d or f shell, its levels are less sure, since r²SCAN misplaces such a shell. At a charge of −1 the extra electrons spread widely from each of the search's usual starting structures that settled in PBEsol, whose conduction band lies too low. So four distorted starting structures were relaxed again at a k-point where that band lies 1.02 eV higher. None gave a settled structure with those electrons localised in the gap. A DX centre isn't ruled out.", "O₂ is taken as no richer than at 1000 K and 1 bar, and all else is at 0 K. With the Fermi level less than 2.75 eV above the valence-band top its energy is below zero, so it would form until it had pushed the Fermi level back."]}, "run_times": {"this_property": ["Our DFT code, HSE06 single point with band energies (16 atoms, 36 k-points, bands at 3 k-points): 77 s on 16 vCPUs (Intel Xeon).", "Our DFT code, r²SCAN single point with band energies (16 atoms, 98 k-points, bands at 4 k-points): 19 s on 4 vCPUs (Intel Xeon).", "Our DFT code, r²SCAN DFPT Γ-point phonons, permittivity and Born charges with their ground state (16 atoms, 64 k-points, further k-points of its own for the field's response): 50 s on 16 vCPUs (Intel Xeon).", "pydefect, finite-size charge corrections, 16 runs: 2 to 6 s each on 4 vCPUs, summing to 45 s.", "Our DFT code, r²SCAN single point, 3 runs (128 atoms, 1 k-point): from 55 s to 2.9 min (both of those: charged cell) on 4 vCPUs (Intel Xeon), summing to 6.7 min.", "Our DFT code, r²SCAN single point with band energies (16 atoms, 98 k-points, bands at 18 k-points): 29 s on 4 vCPUs (Intel Xeon).", "Its runs, timed or not, include those on the perfect crystal, and any on an element, but not those behind its hull of competing phases."]}}